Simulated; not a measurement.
{"formula": "RbYbF3", "space_group": "Pm-3m", "property": "band gap", "method": {"name": "HSE06, without phonons or spin–orbit coupling", "program": "dft", "known_error": "In our tests on two compounds of divalent ytterbium, HSE06's gap without spin–orbit coupling was 0.3 and 0.85 eV narrower than the measured one."}, "notes": ["HSE06 with spin–orbit coupling isn't set up here for magnets.", "Spin–orbit coupling, which is left out, may change this gap.", "The remaining notes are on the crystal's structure and ground state.", "r²SCAN binds trivalent Yb too weakly, by about 0.6 eV for each Yb atom beyond its usual error, and divalent YbCl₂ by 0.4, in our tests against measurement.", "r²SCAN can give a metal moments that are too large, or that the real one lacks, and can choose the wrong order."], "caution": "Some of these results are doubtful; see the notes after them.", "values": {"band_gap_eV": 1.08, "gap_type": "direct", "valence_top_at": "Γ", "conduction_bottom_at": "Γ", "least_direct_gap_eV": 1.08, "band_gap_with_spin_orbit_eV": null}, "structure": {"cell": {"a": 4.542}, "sites": [["Rb", "1a", 0, 0, 0], ["Yb", "1b", 0.5, 0.5, 0.5], ["F", "3c", 0, 0.5, 0.5]], "relaxed_in": "r²SCAN", "starting_structure": "a calculated one from the Materials Project"}, "ground_state": {"method": "r²SCAN", "program": "dft", "energy_above_hull_meV_per_atom": 20, "band_gap_eV": 0.0, "band_gap_with_spin_orbit_eV": 0.0, "magnetic_order": "ferromagnetic", "kind_of_order_is_decided_in_this_method": false}, "notes_on_the_results": {"notes": ["HSE06 loses the moments that r²SCAN has, so its result is for a state without any.", "The structure was relaxed as a metal's, since r²SCAN leaves it no gap.", "The remaining notes are on the crystal's structure and ground state.", "Another structure of this formula, one built by analogy in space group Pnma, lies 5 meV per atom below the crystal.", "The magnetic order is undecided, since no order with opposed spins was tried.", "r²SCAN puts ytterbium's filled 4f states too high, which often closes a gap, and then makes its magnetic order unreliable. In that functional the crystal's electrons nearly fill whole bands, so the real one may well be a semiconductor.", "Spin–orbit coupling takes the ground state's density of states at the Fermi level from 0.66 to 0.00 per eV per atom. So large a change may come from a sharp peak, and is then unreliable.", "Its moment on Yb probably comes from its 4f states lying too high, since divalent Yb has none."]}, "run_times": {"this_property": ["HSE06 single point with band energies, 2 runs (5 atoms, 256 k-points, spin-polarised): 57 s (bands at 2 k-points) and 70 s (bands at 3 k-points) on 16 vCPUs (AMD EPYC)."]}}